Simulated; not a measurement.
{"formula": "TiW", "space_group": "Cmmm", "property": "magnetic moments under pressure", "method": {"name": "r²SCAN, from cells of slightly less and more volume with the shape and atoms relaxed, at 0 K", "program": "dft", "known_error": "In our tests of r²SCAN on three strongly magnetic metals, the net moment's fall with pressure was within 12% of the measured one in two of them, but three times too small in YFe₂, and in 29 crystals whose d ln m/d ln V was 1 or more, another meta-GGA found no magnetic order in half, and typically differed by a factor of two in the rest."}, "notes": ["The values leave out spin–orbit coupling.", "The remaining notes are on the crystal's structure and ground state.", "r²SCAN can give a metal moments that are too large, or that the real one lacks, and can choose the wrong order."], "values": {"log_moment_slope_with_log_volume": 2.03, "hydrostatic_bulk_modulus_GPa": 187}, "structure": {"cell": {"a": 4.468, "b": 16.172, "c": 4.471}, "sites": [["Ti", "2a", 0, 0, 0], ["Ti", "4i", 0, 0.3977, 0], ["Ti", "4j", 0, 0.1028, 0.5], ["W", "2c", 0.5, 0, 0.5], ["W", "4i", 0, 0.2039, 0], ["W", "4j", 0, 0.2961, 0.5]], "relaxed_in": "r²SCAN", "starting_structure": "a calculated one from the Open Quantum Materials Database"}, "ground_state": {"method": "r²SCAN", "program": "dft", "energy_above_hull_meV_per_atom": 77, "magnetic_order": "ferromagnetic"}, "notes_on_the_results": {"notes": ["With 2% less and more volume (steps of 0.02 in ln V), and the shape and atoms relaxed, in the same magnetic order, the pressure changes by +3.90 and −3.59 GPa, which is a bulk modulus of 187 GPa. Each 1% of volume changes a by 0.26%, b by 0.44% and c by 0.30%.", "The integral of the spin density's size, which is 0.27 μB per atom, changes by −3.82% when squeezed and by +4.29% when stretched, so d ln m/d ln V is 2.03. The net moment changes by −0.002 and +0.004 μB per formula unit.", "The remaining notes are on the crystal's structure and ground state.", "Another structure of this formula, one from OQMD in space group Cmmm too but with its atoms arranged differently, lies 32 meV per atom below the crystal."]}, "run_times": {"this_property": ["r²SCAN relaxation in a fixed cell, 6 runs (10 atoms, 540 k-points, spin-polarised): from 30 s (2 steps) to 48 s (4 steps) on 16 vCPUs (AMD EPYC), summing to 4.0 min."]}}